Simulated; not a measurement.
{"property": "formation energy and charge levels of a defect in a 2D semiconductor or insulator", "host": "monolayer WS₂ (2H)", "formula": "WS2", "defect": "Se on a site of S beside Se on a site of S across the layer", "symbol": "Se_S–Se_S(across)", "series": ["Atoms on a site of S, beside another of the same across the layer, in monolayer WS₂, with what is put in changing", "Monolayers with Se on the site of an anion beside Se on the site of an anion across the layer, with the host changing"], "method": "Plane-wave PAW DFT in our DFT code, on a free-standing monolayer that repeats only in its plane, with no symmetry and no vibrations. r²SCAN+rVV10 made 56 rough relaxations in a cell of 48 sites at one k-point, from different sites, remade bonds, random moves and net spins, and from the lowest neutral shapes among 120 relaxations in a learned potential. The search had no starts from the learned potential PET-MAD. In 3,051 other cases its starts gave a neutral form over 0.1 eV (4% of a typical gap) below the other first starts' in 1.0%, and such a form of another defect in 2.4%. That test covered only neutral states. r²SCAN+rVV10 relaxed the lowest few at each charge in the main cell of 108 sites at Γ, and HSE06, which has no dispersion here, relaxed the lowest few of those, and each charge's shape at the next. r²SCAN+rVV10 also tried HSE06's lowest. rev-vdW-DF2 relaxed only r²SCAN+rVV10's lowest, or failing that HSE06's. Each of these three functionals has its own lattice, which is held. Forces were brought under 0.025 eV/Å. The charges from −2 to +2 were tried. The screened hybrid is a single point on HSE06's structure. It is r²SCAN with a share of exact exchange that follows the sheet's calculated screening, from 7% at short range to 100% at long range. Spin–orbit coupling is only in the values that name it, which are single points with any moment along the normal. Each listed charge's lowest state in the main cell was tested by our DFT code's search for lower electronic states. A charged cell is corrected to a lone defect by our own form of the dielectric-slab correction (after Komsa and others, Phys. Rev. X 4, 031044), with r²SCAN+rVV10's static polarisabilities and the far atoms' potentials.", "lab_check_and_known_error": "This kind missed its lab check for levels, sites and ionisation energies, and passed it for the type of doping. The levels were measured by tunnelling in Mo and W dichalcogenides on substrates, while these sheets are free, and are themselves uncertain by 0.1 to 0.35 eV. With spin–orbit shifts added, HSE06's one-electron levels missed 21 measured depths by 0.30 eV on average (14% of the gap, against a mark of 10%), mostly by being shallower, and ordered 87% of clearly different pairs rightly. Its charge transition levels missed 12 by 0.29 eV (15%), the screened hybrid's by 0.27 (14%), and both ordered only 55% rightly. HSE06 had the measured type of doping in 24 of 26 cases, and the site, shape or spin in 10 of 14, some of them measured on thicker crystals, and two hosts' ionisation energies missed by 3% on average. Before doubtful measurements were set aside those were 25 of 29, 10 of 15 and, for three hosts, 6%. No formation energy was checked against a measurement. In r²SCAN+rVV10, and mostly in Mo and W dichalcogenides, a cell about twice as large moved formation energies and levels by 0.02 eV on average (under 1% of the mean energy or gap), though a shallow carrier's can move by 0.2. In that functional VASP repeated 49 formation energies to 0.02 eV on average (0.7% of their mean size), and 99 levels to under 0.01 eV (0.3% of the gap). In 59 cases from across this kind, a search with three times the starts found an HSE06 state that was over 0.1 eV lower (4% of a typical gap) at 10 of 195 charges, by up to 0.85 eV, though at none in a Mo or W dichalcogenide.", "definitions": "A defect counts as named while its guests stay near their sites and no other atom leaves its own by most of a bond. Other defects of the same atoms, such as swaps, weren't searched in full. Charge transition levels are thermodynamic, between the lowest shapes and spins found at each charge, and include the weakly screened energy of charging a sheet in vacuum. Of the band gaps, only the screened hybrid's and G₀W₀'s have that energy too, so a level just beyond another method's edge (a negative depth) can be inside a free sheet's gap. The screened hybrid's depths can be a few tenths of an eV too large, as its gap is mostly wider than G₀W₀'s and lacks spin–orbit coupling. A substrate or a dielectric would narrow the gap, and make donors and acceptors shallower. A carrier spreads over the cell if its mean weight on the outer half of the atoms is over 60% of that on all. A charge that is only such a carrier isn't counted, and a method that doesn't hold a charge has no value for its levels. A defect that is positive at mid-gap acts as a donor, and one that is negative as an acceptor, while a neutral one may still be a deep trap. There two charges are given where a level lies within 0.1 eV, and a neutral defect's spread carrier counts as given up. The screening length is 2π times the in-plane polarisability. One-electron levels are Kohn–Sham eigenvalues above that method's valence band, aligned by the far atoms with no charge correction. They're among the ten bands on either side of the last filled one, less those that spread over the cell. Without spin or spin–orbit coupling each holds two electrons. HSE06's solid reservoirs have r²SCAN+rVV10's cells, which are scaled to its own minimum unless they hold layers, chains or molecules. In a limit that is rich in one of the host's elements, the monolayer sets the other's, and no further compound is considered. A method in which the monolayer is unstable against its elements has no such limits. Heights count from the bent sheet, and nearest atoms are in Å from the defect's middle, with z along the normal. Moments are Hirshfeld's. A small v is a vacancy.", "notes": ["At the charge +2, r²SCAN+rVV10 didn't hold a further hole at the defect.", "At the charge +1, r²SCAN+rVV10 didn't hold a further hole at the defect.", "At the charge -1, r²SCAN+rVV10 didn't hold a further electron at the defect.", "At the charge -2, r²SCAN+rVV10 didn't hold a further electron at the defect."], "host_values": {"lattice_constants_Å": {"HSE06": [3.159], "r²SCAN+rVV10": [3.17], "rev-vdW-DF2": [3.173]}, "bonds_in_HSE06_Å": {"W–S": [2.4]}, "band_gap_eV": {"HSE06": 2.36, "screened hybrid": 2.93, "r²SCAN+rVV10": 1.97, "rev-vdW-DF2": 1.86, "r²SCAN+rVV10 with spin–orbit coupling": 1.71, "G₀W₀ from r²SCAN, on HSE06's structure": 2.7}, "valence_band_from_the_vacuum_eV": {"HSE06": -6.11, "screened hybrid": -6.43, "r²SCAN+rVV10": -5.95, "rev-vdW-DF2": -5.93, "r²SCAN+rVV10 with spin–orbit coupling": -5.72}, "static_screening_length_in_r²SCAN+rVV10_Å": 37.7, "formation_energy_eV_per_formula_unit": {"HSE06": -2.74, "r²SCAN+rVV10": -2.55, "rev-vdW-DF2": -2.49}}, "formation_energy_when_neutral_eV": {"from solid Se (P3_121) and α-S": {"HSE06": 0.81, "r²SCAN+rVV10": 0.94, "rev-vdW-DF2": 1.02}, "on the two limits": "They are lower bounds, since a guest's own compounds with the host's elements may form first, which can raise them by several eV.", "W-rich, with Se from solid Se (P3_121)": {"HSE06": -1.93, "r²SCAN+rVV10": -1.61, "rev-vdW-DF2": -1.47}, "S-rich, with Se from solid Se (P3_121)": {"HSE06": 0.81, "r²SCAN+rVV10": 0.94, "rev-vdW-DF2": 1.02}}, "energy_to_part_it_into_its_two_neutral_defects_eV": {"HSE06": -0.01, "r²SCAN+rVV10": -0.01, "rev-vdW-DF2": -0.02}, "charge_with_the_Fermi_level_at_mid_gap": {"HSE06": "0", "screened hybrid": "0", "r²SCAN+rVV10": "0", "rev-vdW-DF2": "0"}, "charges_stable_within_the_gap": {"HSE06": [0], "screened hybrid": [0]}, "charge_transition_levels": [], "agreement_of_the_methods": "HSE06, r²SCAN+rVV10 and rev-vdW-DF2 agree on the sign of the formation energy from the elements, and span 0.21 eV, or 21% of the largest. HSE06, screened hybrid, r²SCAN+rVV10 and rev-vdW-DF2 agree on its charge at mid-gap.", "states": [{"charge": 0, "method": "HSE06", "net_spin_μB": 0, "structure": "One Se lies 0.13 Å outwards from a site of S, with 3 W at 2.52 Å. One Se lies 0.13 Å outwards from a site of S, with 3 W at 2.52 Å. The two sites are 3.12 Å apart, one above the other. The Se and the other Se are 3.39 Å apart.", "Bader_charges_e": ["Se -0.53", "Se -0.53"], "one_electron_levels_in_the_gap_eV": {"HSE06": [], "r²SCAN+rVV10 with spin–orbit coupling": []}, "nearest_atoms": ["Se 0.00 0.00 1.69", "Se 0.00 0.00 -1.70", "W 0.00 -1.86 0.00", "W 1.61 0.93 0.00", "W -1.61 0.93 0.00", "S -1.59 2.75 1.56", "S -1.59 2.75 -1.56", "S 1.59 -2.75 1.56", "S 1.59 -2.75 -1.56", "S 3.18 0.00 1.56", "S 3.18 0.00 -1.56", "S 1.59 2.75 1.56", "S 1.59 2.75 -1.56", "S -3.18 0.00 1.56", "S -3.18 0.00 -1.56", "S -1.59 -2.75 1.56", "S -1.59 -2.75 -1.56"]}], "run_times": ["r²SCAN+rVV10 single point in our DFT code (48 atoms): 13 s on 4 vCPUs (AMD EPYC).", "r²SCAN+rVV10 rough relaxations of the search, up to eight in turn, in our DFT code, 14 runs (48 atoms): 30 to 826 s each on 4 vCPUs (AMD EPYC 9755).", "relaxations with a learned potential, and not DFT (48 atoms): 2 s on one shared H100.", "r²SCAN+rVV10 single point in our DFT code, 3 runs (108 atoms): 21 to 52 s each on 16 vCPUs (AMD EPYC, AMD EPYC 9755).", "r²SCAN+rVV10 relaxation in our DFT code, 7 runs (108 atoms): 70 to 230 s each on 16 vCPUs (AMD EPYC 9755).", "HSE06 single point in our DFT code (108 atoms): 15 s on one H200.", "HSE06 relaxation in our DFT code (108 atoms): 13 s on one H100.", "HSE06 search for a lower electronic state in our DFT code (108 atoms): 36 s on one H100.", "r²SCAN+rVV10 search for a lower electronic state in our DFT code (108 atoms): 264 s on 16 vCPUs (AMD EPYC 9755).", "screened hybrid single point in our DFT code (108 atoms): 20 s on one H200.", "screened hybrid single point with a search for a lower electronic state in our DFT code (108 atoms): 33 s on one H100.", "rev-vdW-DF2 single point in our DFT code (108 atoms): 19 s on 16 vCPUs (AMD EPYC).", "rev-vdW-DF2 relaxation with a search for a lower electronic state in our DFT code (108 atoms): 83 s on 16 vCPUs (AMD EPYC 9755).", "r²SCAN+rVV10 spin–orbit single point in our DFT code (108 atoms): 9 s on one H200.", "r²SCAN+rVV10 spin–orbit single point with a search for a lower electronic state in our DFT code (108 atoms): 18 s on one H100."]}